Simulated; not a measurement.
{"formula": "Mg5Pd6Au", "space_group": "Immm", "property": "plasma frequency and Fermi velocity", "method": {"name": "r²SCAN", "program": "The DFT code and BoltzTraP2 26.3.1", "known_error": "In our tests on 28 metals, its plasma frequencies missed the measured ones by 13% in the median and were mostly too high, most of all in the magnets Fe and FeSn, at 1.7 and 2.6 times the measured."}, "notes": ["BoltzTraP2 interpolated the bands from 485 irreducible k-points. The sums over the Fermi surface are at 300 K, without spin–orbit coupling. The plasma frequency is Drude's, unscreened. All electrons are taken to have one mean free path λ, which isn't calculated. Correlations that make electrons heavier are left out."], "values": {"plasma_frequency_eV": 5.73, "rms_fermi_velocity_1e5_m_per_s": 9.86, "resistivity_times_mean_free_path_1e-16_ohm_m2": 15.4, "lowest_plasma_frequency_eV": 4.98, "highest_plasma_frequency_eV": 6.73, "resistivity_times_mean_free_path_along_best_axis_1e-16_ohm_m2": 11.5, "resistivity_times_mean_free_path_along_worst_axis_1e-16_ohm_m2": 19.9}, "structure": {"cell": {"a": 4.238, "b": 6.986, "c": 12.706}, "sites": [["Mg", "2a", 0, 0, 0], ["Mg", "4i", 0, 0, 0.3454], ["Mg", "4j", 0.5, 0, 0.1718], ["Pd", "4h", 0, 0.27, 0.5], ["Pd", "8l", 0, 0.2398, 0.1693], ["Au", "2d", 0.5, 0, 0.5]], "relaxed_in": "r²SCAN", "starting_structure": "a calculated one from the Alexandria database"}, "ground_state": {"method": "r²SCAN", "program": "dft", "energy_above_hull_meV_per_atom": 0, "magnetic_order": "none"}, "notes_on_the_results": {"notes": ["The plasma frequency is 6.73 eV along b, 5.34 along c and 4.98 along a, with a root mean square of 5.73. On their own k-mesh, these sums have 0.20 states per eV and atom at the Fermi level.", "The resistivity times λ is 11.5 × 10⁻¹⁶ Ω m² along b, 17.2 along c and 19.9 along a, with a harmonic mean of 15.4."]}, "run_times": {"this_property": ["r²SCAN single point with band energies, 5 runs (12 atoms, 243 k-points): from 14 s (bands at 77 k-points) to 26 s (bands at 320 k-points) on 16 vCPUs (AMD EPYC), summing to 1.7 min.", "BoltzTraP2, band interpolation and Boltzmann transport, 3 runs (12 atoms): from 17 s (7 bands, 485 irreducible k-points) to 23 s (6 bands, 77 irreducible k-points) on 4 vCPUs (Intel Xeon), summing to 62 s.", "Together these used 31 vCPU-minutes."]}}